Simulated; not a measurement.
{"formula": "Rh2ZrIn", "space_group": "I4/mmm", "property": "Bader charges", "method": {"name": "r²SCAN, with Bader's analysis of the density", "program": "our DFT code", "known_error": "In our tests on over 100 crystals, our DFT code's and VASP's mean charges of an element differed by 0.01 e in the median, and by about 0.3 e at most, in perchlorates, where our DFT code's match a calculation with all the electrons."}, "notes": ["A Bader charge is not an oxidation state: in a salt it's usually smaller, and in an alloy it also counts how the atoms share the space.", "Our own script averages the atoms' charges, and gives any maximum of the density on a bond between two like atoms of a non-metal or metalloid to those atoms.", "Electrons between the atoms, as in an electride, count as an atom's unless the density has a maximum there."], "values": {"mean_charges_e": {"Rh": -1.03, "Zr": 1.69, "In": 0.37}, "mean_basin_volumes_Å3": {"Rh": 19.3, "Zr": 12.8, "In": 16.0}}, "structure": {"cell": {"a": 4.37, "c": 7.066}, "sites": [["Rh", "4d", 0, 0.5, 0.25], ["Zr", "2a", 0, 0, 0], ["In", "2b", 0, 0, 0.5]], "relaxed_in": "r²SCAN", "starting_structure": "a calculated one from the Open Quantum Materials Database"}, "ground_state": {"method": "r²SCAN", "program": "our DFT code", "energy_above_hull_meV_per_atom": 0, "magnetic_order": "none"}, "run_times": {"this_property": ["Our DFT code, r²SCAN single point with Bader charges (4 atoms, 15×15×15 k-mesh): 20 s on 4 vCPUs (AMD EPYC)."]}}